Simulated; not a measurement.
{"formula": "NdVO4", "space_group": "I4_1/amd", "property": "the optical frequencies, with the atoms that move in each", "method": {"name": "lattice dynamics at Γ, starting from the crystal as relaxed in HSE06+D3", "program": "our DFT code", "run_in": "HSE06+D3", "as_run": ["Our DFT code calculated the vibrations at Γ by perturbation theory in HSE06+D3, for the relaxed crystal. The force constants come from a coarser k-mesh than usual, and are corrected by the change that r²SCAN shows between the two."], "in_general": "The harmonic frequencies at the zone centre of the primitive cell are calculated in the ground state's own method and magnetic order, for a metal or an insulator. They leave out the longitudinal shift, anharmonicity and the rest of the zone, so they can't show that a crystal is stable. Against 15 or more crystals' measurements, r²SCAN's and HSE06's highest frequency was typically 2 or 3% off, more if soft. Our DFT code gives the force constants, or VASP the forces on displaced atoms, from which our own scripts take them. The scripts impose the crystal's symmetry and the acoustic sum rule, and find the modes.", "caveats": ["Our PAW files hold the 4f electrons of Nd in the core, as those of a trivalent ion, so its 4f moments and levels are left out unless a method treats that shell by name."]}, "notes": ["Our DFT code calculated the vibrations at Γ by perturbation theory in HSE06+D3, for the relaxed crystal. The force constants come from a coarser k-mesh than usual, and are corrected by the change that r²SCAN shows between the two."], "structure": {"origin_choice": 2, "cell": {"a": 7.291, "c": 6.389}, "sites": [["Nd", "4a", 0, 0.75, 0.125], ["V", "4b", 0, 0.25, 0.375], ["O", "16h", 0, 0.0707, 0.2066]], "relaxed_in": "HSE06+D3", "starting_structure": "a measured one from the Crystallography Open Database"}, "values": {"lowest_optical_vibration_at_Γ_in_cm⁻¹": 79, "highest_vibration_at_Γ_without_the_longitudinal_shift_in_cm⁻¹": 939}, "notes_on_the_results": {"notes": ["Optical vibrations at Γ in cm⁻¹, each with the element that has the largest share of its kinetic energy: 79 (100% O), 119 (×2, 55% Nd), 132 (86% Nd), 160 (×2, 58% O), 162 (100% O), 174 (×2, 40% O), 232 (46% O), 253 (50% O), 253 (×2, 63% O), 272 (100% O), 276 (×2, 91% O), 313 (×2, 78% O), 349 (100% O), 392 (×2, 89% O), 398 (100% O), 463 (68% O), 469 (100% O), 493 (78% O), 809 (×2, 67% O), 833 (61% O), 839 (66% O), 850 (×2, 68% O), 926 (100% O), 939 (100% O). In a polar crystal these are the transverse frequencies.", "Each element's frequency in cm⁻¹, if one of its atoms moved in every primitive cell, all in step, with the other atoms held, as a root mean square over sites and directions: Nd 152, V 529 and O 508. The root mean square of all the frequencies at Γ, with the three acoustic ones as zero, is 472 cm⁻¹."]}, "run_times": {"this_calculation": ["Our DFT code, HSE06+D3 DFPT Γ-point phonons with their ground state (12 atoms, 45 k-points): 6.7 min on 16 vCPUs (AMD EPYC).", "Our DFT code, r²SCAN DFPT Γ-point phonons with their ground state, 2 runs (12 atoms): 62 s (45 k-points) and 2.2 min (4×4×4 k-mesh) on 16 vCPUs (Intel Xeon).", "Together these used 2.6 vCPU-hours."]}}